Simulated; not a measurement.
{"formula": "CsLiThBr6", "space_group": "P-31c", "property": "electric field gradients and quadrupole couplings", "method": {"name": "r²SCAN+rVV10", "program": "dft", "known_error": "In our tests on 74 crystals, 83 quadrupole couplings of various elements lay typically 10% from the measured ones, and within 25% four times in five, though small ones can be far off."}, "notes": ["The gradients are for atoms at rest. Vzz is the tensor's principal value of largest size. A coupling is the size of eQVzz/h, for the isotope's tabulated quadrupole moment Q (Stone, IAEA, INDC(NDS)-0833, 2021).", "Spin–orbit coupling is left out, which can move the gradients at and beside Th. In our tests it moved some heavy elements' by next to nothing, and Bi's in Bi₂Se₃ by over half.", "We haven't compared a gradient at Th with measurement, so the known error doesn't cover it.", "The remaining notes are on the crystal's structure and ground state.", "The gap of a halide in r²SCAN+rVV10 is typically 25 to 35% too narrow, by our tests.", "With spin–orbit coupling a gap in r²SCAN+rVV10 is usually too narrow, so it needn't be nearer the real one than the gap without."], "caution": "Some of these results are doubtful; see the notes after them.", "values": {"sites": {"Cs": {"Vzz_1e21_V_per_m2": -4.61, "asymmetry": 0.0, "isotope": "133Cs", "quadrupole_coupling_size_MHz": 0.382, "highest_NQR_line_MHz": 0.082}, "Li": {"Vzz_1e21_V_per_m2": -0.012, "asymmetry": 0.0, "isotope": "7Li", "quadrupole_coupling_size_MHz": 0.012, "highest_NQR_line_MHz": 0.006}, "Th": {"Vzz_1e21_V_per_m2": 0.46, "asymmetry": 0.0, "isotope": "229Th", "quadrupole_coupling_size_MHz": 34.3, "highest_NQR_line_MHz": 10.3}, "Br": {"Vzz_1e21_V_per_m2": 5.84, "asymmetry": 0.89, "Vzz_axis": "towards a neighbouring Th", "isotope": "79Br", "quadrupole_coupling_size_MHz": 43.6, "highest_NQR_line_MHz": 24.5}}}, "structure": {"cell": {"a": 7.158, "c": 16.175}, "sites": [["Cs", "2b", 0, 0, 0], ["Li", "2c", "1/3", "2/3", 0.25], ["Th", "2d", "2/3", "1/3", 0.25], ["Br", "12i", 0.0098, 0.3706, 0.1497]], "relaxed_in": "r²SCAN+rVV10", "starting_structure": "a calculated one from the Alexandria database"}, "ground_state": {"method": "r²SCAN+rVV10", "program": "dft", "energy_above_hull_meV_per_atom": 54, "magnetic_order": "none"}, "notes_on_the_results": {"notes": ["By Löwdin's projections, Br's p orbital along the axis of Vzz holds 1.72 electrons, and the two across it 1.84 each on average. These counts move charge from anions to cations, so they compare only between sites with like neighbours, and to about 0.03 electron. In our tests an imbalance of under 0.2 electron followed the gradient poorly.", "Where the asymmetry is near 1, Vzz's sign and axis say little."]}, "run_times": {"this_property": ["r²SCAN+rVV10 single point with electric field gradients (18 atoms, 75 k-points): 15 s on 16 vCPUs (Intel Xeon).", "r²SCAN+rVV10 single point (18 atoms, 75 k-points): 23 s on 16 vCPUs (Intel Xeon).", "Together these used 10 vCPU-minutes."]}}